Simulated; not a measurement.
{"material": "Hf₂Si on diamond(001)", "family": "contacts to diamond", "design": {"semiconductor": "diamond", "face": "(001)", "contact": "Hf2Si", "termination": null}, "name": "Hf₂Si on diamond(001)", "semiconductor": "diamond", "semiconductor_face": "(001)", "contact": "Hf2Si", "contact_structure": "CuAl₂ type", "contact_space_group": "I4/mcm", "spin": "none, so any magnetic order is left out", "terminating_element": null, "segregated_element": null, "method": "Periodic cells of alternating semiconductor and contact, each with two interfaces and its own orientation of the contact, which takes the strain. The learned potential PET-MAD chose each cell's endings and arrangement. Our DFT code then relaxed all but the semiconductor's middle in r²SCAN (PAW, 480 eV). A barrier joins r²SCAN's Fermi level to the bulk's HSE06 band edges through the electrostatic potential in that middle, with spin–orbit coupling in the valence edge. It and the interface energy are means of the cell's two interfaces. The interface energy is against the bulk semiconductor and the strained contact, whose strain energy is the learned potential's, at the chemical potentials given, which are in the middle of any range that is left free, and against the pure element for any added atoms. That with no reservoir has each cell at the potentials that favour it least, of those that the two crystals allow. A relaxation has settled once its forces are under 0.12 eV/Å and the next step promises under 0.03 eV, or once they are under 0.35 eV/Å and two steps have gained under 0.03 eV.", "check_against_measurements": {"summary": "This method failed its comparison with measurements on such contacts. Against published hole barriers of 38 contacts on bare or terminated diamond, it was 0.62 eV off (root mean square), and 0.31 eV too high on average. The difference between two contacts or terminations was 0.66 eV off, which ties with the 0.67 eV of predicting none. Compounds and interface energies are unchecked. That comparison came before terminated faces were made to keep their order, and a rerun of most of those cases was no better. The calculated gap is 5.30 eV, against a measured 5.47 (as quoted by Baumann and Nemanich, Journal of Applied Physics 83, 2072, 1998). So these values are this method's, and aren't known to be a real contact's.", "properties": {}}, "notes": ["with one cell, the barrier is that of the arrangement found, and another search could give a different one", "every interface is clean and at 0 K; the search lets the outer 3 to 4 Å of each crystal mix, which for a reactive metal can take up most or all of the contact, as that may be only 11 Å thick", "the search is short and can miss the lowest arrangement, and the barriers have no image lowering or band bending", "the k-mesh is shifted to leave out the zone's centre, so states at a band's very edge aren't sampled; a negative barrier means that the Fermi level lies in the band, and its size is rough", "VASP supplied the band edges' small steps from the k-mesh to the true extrema, and the spin–orbit shift"], "electron_barrier_eV": 3.82, "hole_barrier_eV": 1.47, "hse06_band_gap_eV": 5.3, "interface_energy_J_per_m2": 3.4, "interface_energy_with_no_reservoir_J_per_m2": 3.4, "values_are": "means over the cells", "cells_without_a_result": 0, "barrier_standard_error_eV": 0.14, "barrier_standard_error_is": "from the 0.14 eV by which such a contact's cells usually scatter", "chemical_potentials_against_the_elements_eV": {"C": 0.0, "Hf": -0.59, "Si": -1.18}, "cells": [{"contact_face": "(310)", "contact_strains_percent": [-2.6, -2.9], "area_angstrom2": 50.7, "formula": "C175Hf24Si12", "electron_barrier_eV": 3.82, "hole_barrier_eV": 1.47, "interface_energy_J_per_m2": 3.4, "rough_electron_barriers_at_the_semiconductors_upper_and_lower_faces_from_the_field_in_its_middle_eV": [3.69, 3.96], "k_mesh": [6, 4, 1], "largest_force_eV_per_angstrom": 0.292, "relaxation_settled": true, "thickest_mixed_layer_angstrom": 0.0, "contact_atoms": 36, "contact_atoms_over_3.6_angstrom_from_the_semiconductors": 23, "structure_from_the_learned_potential": {"lattice_angstrom": [[-5.035, 0.0, 0.0], [-2.518, -10.071, 0.0], [-1.287, 1.694, 32.314]], "species": ["Hf", "Hf", "Si", "Si", "Hf", "Hf", "Hf", "Hf", "Si", "Si", "Hf", "Hf", "C", "C", "C", "C", "C", "C", "C", "C", "C", "C", "C", "C", "C", "C", "C", "C", "C", "C", "C", "C", "C", "C", "C", "C", "C", "C", "C", "C", "C", "C", "C", "C", "C", "C", "C", "C", "C", "C", "C", "C", "C", "C", "C", "C", "C", "C", "C", "C", "C", "C", "C", "C", "C", "C", "C", "C", "C", "C", "C", "C", "C", "C", "C", "C", "C", "C", "C", "C", "C", "C", "C", "C", "C", "C", "C", "C", "C", "C", "C", "C", "C", "C", "C", "C", "C", "C", "C", "C", "C", "C", "C", "C", "C", "C", "C", "C", "C", "C", "C", "C", "C", "C", "C", "C", "C", "C", "C", "C", "C", "C", "C", "C", "C", "C", "C", "C", "C", "C", "C", "C", "C", "C", "C", "C", "C", "C", "C", "C", "C", "C", "C", "C", "C", "C", "C", "C", "C", "C", "C", "C", "C", "C", "C", "C", "C", "C", "C", "C", "C", "C", "C", "C", "C", "C", "C", "C", "C", "C", "C", "C", "C", "C", "C", "C", "C", "C", "C", "C", "C", "C", "C", "C", "C", "C", "C", "Hf", "Hf", "Si", "Si", "Hf", "Hf", "Hf", "Hf", "Si", "Si", "Hf", "Hf", "Hf", "Hf", "Si", "Si", "Hf", "Hf", "Hf", "Hf", "Si", "Si", "Hf", "Hf"], "cartesian_positions_angstrom": [[-6.26, -7.28, -13.671], [-3.748, -0.536, -13.642], [-2.495, -2.98, -13.401], [-5.016, -2.979, -13.4], [-3.758, -5.436, -13.202], [-3.735, -8.751, -12.975], [-1.244, -1.197, -11.603], [-1.239, -4.557, -11.572], [-2.518, -7.011, -11.272], [-4.996, -7.032, -11.244], [-3.758, -2.831, -11.013], [-6.281, -9.508, -10.916], [-3.696, -8.607, -10.534], [-4.993, -1.259, -9.86], [-2.546, -1.226, -9.845], [-5.034, -4.25, -9.679], [-2.496, -4.248, -9.682], [-2.49, -5.893, -9.67], [-5.045, -5.909, -9.651], [-1.246, -1.263, -9.014], [-3.324, -8.753, -8.981], [-3.78, -1.272, -8.97], [-3.766, -3.895, -8.862], [-6.678, -8.783, -8.857], [-1.251, -3.892, -8.857], [-3.759, -6.193, -8.844], [-6.296, -6.201, -8.817], [-3.739, -10.05, -8.116], [-1.256, -2.554, -8.07], [-3.727, -7.519, -8.06], [-6.334, -7.532, -8.041], [-3.774, -2.555, -8.03], [-6.347, -10.042, -8.031], [-3.768, -5.044, -7.867], [-6.291, -5.039, -7.856], [-5.038, -10.026, -7.212], [-5.036, -7.573, -7.176], [-5.036, -2.532, -7.146], [-2.514, -2.52, -7.151], [-0.019, -0.021, -7.132], [-2.517, -7.513, -7.096], [-5.029, -5.033, -7.026], [-2.514, -5.026, -7.015], [-2.519, -1.237, -6.283], [-5.029, -8.809, -6.267], [-5.045, -1.263, -6.25], [-2.534, -8.809, -6.237], [-5.028, -6.316, -6.213], [-5.035, -3.764, -6.191], [-2.512, -3.754, -6.194], [-2.522, -6.298, -6.178], [-3.778, -1.252, -5.365], [-6.297, -8.811, -5.365], [-1.266, -1.263, -5.365], [-3.785, -8.814, -5.343], [-3.773, -3.755, -5.317], [-3.78, -6.303, -5.316], [-6.287, -6.311, -5.323], [-1.259, -3.762, -5.313], [-6.292, -10.067, -4.465], [-3.779, -10.08, -4.46], [-3.772, -2.505, -4.448], [-1.262, -2.508, -4.445], [-6.292, -7.56, -4.448], [-3.779, -7.554, -4.443], [-6.289, -5.04, -4.442], [-3.78, -5.032, -4.443], [-5.036, -10.071, -3.561], [-5.036, -7.553, -3.561], [-5.036, -5.036, -3.561], [-2.518, -10.071, -3.561], [-2.518, -7.553, -3.561], [-2.518, -5.036, -3.561], [-2.518, -2.518, -3.561], [-5.036, -2.518, -3.561], [-5.036, -8.812, -2.67], [-5.036, -6.294, -2.67], [-5.036, -3.777, -2.67], [-2.518, -8.812, -2.67], [-2.518, -6.294, -2.67], [-2.518, -3.777, -2.67], [-2.518, -1.259, -2.67], [-5.036, -1.259, -2.67], [-1.259, -1.259, -1.78], [-3.777, -8.812, -1.78], [-3.777, -6.294, -1.78], [-3.777, -1.259, -1.78], [-6.294, -8.812, -1.78], [-6.294, -6.294, -1.78], [-1.259, -3.777, -1.78], [-3.777, -3.777, -1.78], [-3.777, -10.071, -0.89], [-3.777, -7.553, -0.89], [-3.777, -5.036, -0.89], [-3.777, 0.0, -0.89], [-6.294, -7.553, -0.89], [-6.294, -5.036, -0.89], [-1.259, -2.518, -0.89], [-3.777, -2.518, -0.89], [-5.036, -2.518, 0.0], [-2.518, -10.071, 0.0], [-2.518, -7.553, 0.0], [-2.518, -2.518, 0.0], [-5.036, -10.071, 0.0], [-5.036, -7.553, 0.0], [-5.036, -5.036, 0.0], [-2.518, -5.036, 0.0], [-5.036, -1.259, 0.89], [-2.518, -8.812, 0.89], [-2.518, -6.294, 0.89], [-2.518, -1.259, 0.89], [-5.036, -8.812, 0.89], [-5.036, -6.294, 0.89], [-5.036, -3.777, 0.89], [-2.518, -3.777, 0.89], [-3.777, -3.777, 1.78], [-3.777, -1.259, 1.78], [-6.294, -8.812, 1.78], [-1.259, -3.777, 1.78], [-1.259, -1.259, 1.78], [-3.777, -8.812, 1.78], [-3.777, -6.294, 1.78], [-6.294, -6.294, 1.78], [-3.777, -2.518, 2.67], [-6.294, -10.071, 2.67], [-6.294, -7.553, 2.67], [-1.259, -2.518, 2.67], [-3.777, -10.071, 2.67], [-3.777, -7.553, 2.67], [-3.777, -5.036, 2.67], [-1.259, -5.036, 2.67], [-2.518, -5.036, 3.561], [-2.518, -2.518, 3.561], [-5.036, -10.071, 3.561], [-5.036, -5.036, 3.561], [-5.036, -2.518, 3.561], [-2.518, -10.071, 3.561], [-2.518, -7.553, 3.561], [-5.036, -7.553, 3.561], [-5.034, -6.283, 4.425], [-2.519, -6.282, 4.421], [-2.515, -8.83, 4.434], [-5.034, -8.826, 4.433], [-2.518, -3.77, 4.463], [-5.034, -3.772, 4.467], [-2.52, -1.26, 4.475], [-5.033, -1.258, 4.479], [-6.297, -6.29, 5.291], [-3.772, -6.288, 5.297], [-3.775, -8.828, 5.309], [-6.293, -8.832, 5.313], [-3.772, -3.774, 5.365], [-1.263, -3.776, 5.362], [-3.773, -1.26, 5.388], [-1.262, -1.261, 5.378], [-3.777, -7.558, 6.128], [-6.295, -7.559, 6.129], [-3.777, -5.051, 6.223], [-6.302, -5.053, 6.218], [-6.292, -10.058, 6.278], [-3.782, -10.058, 6.268], [-3.77, -2.519, 6.303], [-1.263, -2.518, 6.295], [-5.036, -7.554, 6.959], [-2.517, -7.546, 6.974], [-5.041, -5.088, 7.1], [-2.519, -5.077, 7.117], [-2.522, -10.025, 7.156], [-5.038, -2.531, 7.175], [-5.033, -10.029, 7.197], [-2.514, -2.528, 7.221], [-5.04, -6.38, 7.902], [-2.521, -6.384, 7.94], [-5.038, -8.684, 7.97], [-2.52, -8.685, 7.982], [-5.039, -3.856, 8.062], [-2.522, -3.851, 8.106], [-5.04, -1.221, 8.136], [-2.525, -1.22, 8.174], [-3.802, -6.69, 8.744], [-6.275, -6.687, 8.744], [-6.278, -8.302, 8.792], [-3.799, -8.304, 8.793], [-1.278, -3.953, 8.921], [-3.765, -3.957, 8.92], [-1.24, -1.169, 9.02], [-3.805, -1.17, 9.022], [-2.522, -9.602, 10.182], [-5.039, -2.808, 10.229], [-6.32, -5.365, 10.291], [-3.762, -5.365, 10.293], [-5.038, -7.787, 10.687], [-2.524, -1.06, 10.844], [-2.523, -3.61, 12.301], [-2.519, -6.877, 12.355], [-3.784, -9.314, 12.587], [-6.293, -9.314, 12.587], [-5.038, -5.042, 12.825], [-5.037, -1.661, 12.937], [-5.038, -7.559, 14.323], [-2.521, -0.876, 14.451], [-3.783, -3.312, 14.707], [-1.258, -3.312, 14.707], [-2.519, -5.709, 14.965], [-2.519, -9.066, 15.08], [-5.04, -1.538, 16.433], [-5.036, -4.921, 16.542], [-6.295, -7.311, 16.832], [-3.774, -7.31, 16.832], [-5.038, -9.722, 17.085], [-2.521, -3.053, 17.192]]}, "structure_relaxed_in_r2scan": {"lattice_angstrom": [[-5.035, 0.0, 0.0], [-2.518, -10.071, 0.0], [-1.288, 1.56, 32.386]], "species": ["Hf", "Hf", "Si", "Si", "Hf", "Hf", "Hf", "Hf", "Si", "Si", "Hf", "Hf", "C", "C", "C", "C", "C", "C", "C", "C", "C", "C", "C", "C", "C", "C", "C", "C", "C", "C", "C", "C", "C", "C", "C", "C", "C", "C", "C", "C", "C", "C", "C", "C", "C", "C", "C", "C", "C", "C", "C", "C", "C", "C", "C", "C", "C", "C", "C", "C", "C", "C", "C", "C", "C", "C", "C", "C", "C", "C", "C", "C", "C", "C", "C", "C", "C", "C", "C", "C", "C", "C", "C", "C", "C", "C", "C", "C", "C", "C", "C", "C", "C", "C", "C", "C", "C", "C", "C", "C", "C", "C", "C", "C", "C", "C", "C", "C", "C", "C", "C", "C", "C", "C", "C", "C", "C", "C", "C", "C", "C", "C", "C", "C", "C", "C", "C", "C", "C", "C", "C", "C", "C", "C", "C", "C", "C", "C", "C", "C", "C", "C", "C", "C", "C", "C", "C", "C", "C", "C", "C", "C", "C", "C", "C", "C", "C", "C", "C", "C", "C", "C", "C", "C", "C", "C", "C", "C", "C", "C", "C", "C", "C", "C", "C", "C", "C", "C", "C", "C", "C", "C", "C", "C", "C", "C", "C", "Hf", "Hf", "Si", "Si", "Hf", "Hf", "Hf", "Hf", "Si", "Si", "Hf", "Hf", "Hf", "Hf", "Si", "Si", "Hf", "Hf", "Hf", "Hf", "Si", "Si", "Hf", "Hf"], "cartesian_positions_angstrom": [[-6.256, -7.243, -13.743], [-3.74, -0.484, -13.717], [-2.484, -2.919, -13.461], [-5.012, -2.92, -13.463], [-3.751, -5.385, -13.288], [-3.729, -8.709, -13.068], [-1.239, -1.116, -11.659], [-1.234, -4.511, -11.61], [-2.516, -6.985, -11.309], [-4.986, -7.022, -11.266], [-3.756, -2.786, -11.029], [-6.268, -9.47, -10.956], [-3.75, -8.664, -10.533], [-5.005, -1.272, -9.861], [-2.532, -1.23, -9.846], [-5.037, -4.253, -9.697], [-2.496, -4.248, -9.701], [-2.495, -5.906, -9.67], [-5.042, -5.924, -9.662], [-1.248, -1.264, -9.017], [-3.333, -8.764, -8.974], [-3.778, -1.272, -8.968], [-3.77, -3.905, -8.862], [-6.686, -8.779, -8.879], [-1.252, -3.897, -8.866], [-3.764, -6.206, -8.849], [-6.295, -6.215, -8.82], [-3.734, -10.056, -8.104], [-1.253, -2.554, -8.085], [-3.732, -7.529, -8.067], [-6.339, -7.536, -8.041], [-3.774, -2.553, -8.049], [-6.341, -10.048, -8.045], [-3.768, -5.049, -7.874], [-6.289, -5.045, -7.867], [-5.036, -10.036, -7.212], [-5.037, -7.574, -7.183], [-5.038, -2.542, -7.157], [-2.511, -2.534, -7.163], [-0.007, -0.03, -7.134], [-2.52, -7.511, -7.101], [-5.031, -5.039, -7.031], [-2.512, -5.034, -7.025], [-2.516, -1.253, -6.292], [-5.029, -8.811, -6.276], [-5.041, -1.275, -6.256], [-2.526, -8.811, -6.247], [-5.033, -6.317, -6.215], [-5.035, -3.769, -6.2], [-2.514, -3.763, -6.201], [-2.522, -6.299, -6.18], [-3.774, -1.256, -5.37], [-6.294, -8.812, -5.368], [-1.265, -1.259, -5.369], [-3.779, -8.813, -5.358], [-3.776, -3.756, -5.322], [-3.783, -6.31, -5.317], [-6.291, -6.317, -5.322], [-1.258, -3.765, -5.32], [-6.292, -10.068, -4.468], [-3.78, -10.073, -4.464], [-3.774, -2.506, -4.449], [-1.262, -2.508, -4.451], [-6.292, -7.567, -4.445], [-3.779, -7.562, -4.444], [-6.291, -5.042, -4.445], [-3.78, -5.035, -4.445], [-5.036, -10.071, -3.561], [-5.036, -7.553, -3.561], [-5.036, -5.036, -3.561], [-2.518, -10.071, -3.561], [-2.518, -7.553, -3.561], [-2.518, -5.036, -3.561], [-2.518, -2.518, -3.561], [-5.036, -2.518, -3.561], [-5.036, -8.812, -2.67], [-5.036, -6.294, -2.67], [-5.036, -3.777, -2.67], [-2.518, -8.812, -2.67], [-2.518, -6.294, -2.67], [-2.518, -3.777, -2.67], [-2.518, -1.259, -2.67], [-5.036, -1.259, -2.67], [-1.259, -1.259, -1.78], [-3.777, -8.812, -1.78], [-3.777, -6.294, -1.78], [-3.777, -1.259, -1.78], [-6.294, -8.812, -1.78], [-6.294, -6.294, -1.78], [-1.259, -3.777, -1.78], [-3.777, -3.777, -1.78], [-3.777, -10.071, -0.89], [-3.777, -7.553, -0.89], [-3.777, -5.036, -0.89], [-3.777, 0.0, -0.89], [-6.294, -7.553, -0.89], [-6.294, -5.036, -0.89], [-1.259, -2.518, -0.89], [-3.777, -2.518, -0.89], [-5.036, -2.518, 0.0], [-2.518, -10.071, 0.0], [-2.518, -7.553, 0.0], [-2.518, -2.518, 0.0], [-5.036, -10.071, 0.0], [-5.036, -7.553, 0.0], [-5.036, -5.036, 0.0], [-2.518, -5.036, 0.0], [-5.036, -1.259, 0.89], [-2.518, -8.812, 0.89], [-2.518, -6.294, 0.89], [-2.518, -1.259, 0.89], [-5.036, -8.812, 0.89], [-5.036, -6.294, 0.89], [-5.036, -3.777, 0.89], [-2.518, -3.777, 0.89], [-3.777, -3.777, 1.78], [-3.777, -1.259, 1.78], [-6.294, -8.812, 1.78], [-1.259, -3.777, 1.78], [-1.259, -1.259, 1.78], [-3.777, -8.812, 1.78], [-3.777, -6.294, 1.78], [-6.294, -6.294, 1.78], [-3.777, -2.518, 2.67], [-6.294, -10.071, 2.67], [-6.294, -7.553, 2.67], [-1.259, -2.518, 2.67], [-3.777, -10.071, 2.67], [-3.777, -7.553, 2.67], [-3.777, -5.036, 2.67], [-1.259, -5.036, 2.67], [-2.518, -5.036, 3.561], [-2.518, -2.518, 3.561], [-5.036, -10.071, 3.561], [-5.036, -5.036, 3.561], [-5.036, -2.518, 3.561], [-2.518, -10.071, 3.561], [-2.518, -7.553, 3.561], [-5.036, -7.553, 3.561], [-5.032, -6.284, 4.429], [-2.516, -6.284, 4.43], [-2.514, -8.828, 4.433], [-5.033, -8.827, 4.439], [-2.516, -3.772, 4.467], [-5.03, -3.772, 4.47], [-2.517, -1.257, 4.475], [-5.028, -1.259, 4.473], [-6.292, -6.285, 5.304], [-3.774, -6.283, 5.305], [-3.771, -8.824, 5.313], [-6.294, -8.827, 5.315], [-3.769, -3.771, 5.373], [-1.258, -3.771, 5.368], [-3.772, -1.254, 5.384], [-1.256, -1.256, 5.375], [-3.772, -7.554, 6.137], [-6.291, -7.555, 6.135], [-3.771, -5.045, 6.24], [-6.292, -5.046, 6.236], [-6.283, -10.055, 6.276], [-3.777, -10.058, 6.269], [-3.766, -2.512, 6.296], [-1.255, -2.512, 6.291], [-5.032, -7.548, 6.971], [-2.513, -7.541, 6.983], [-5.032, -5.082, 7.125], [-2.512, -5.079, 7.134], [-2.516, -10.031, 7.162], [-5.03, -2.534, 7.173], [-5.028, -10.03, 7.199], [-2.509, -2.518, 7.21], [-5.03, -6.379, 7.913], [-2.513, -6.383, 7.954], [-5.031, -8.686, 7.976], [-2.513, -8.681, 7.971], [-5.029, -3.846, 8.064], [-2.512, -3.834, 8.094], [-5.03, -1.229, 8.117], [-2.512, -1.223, 8.158], [-3.791, -6.689, 8.757], [-6.27, -6.69, 8.756], [-6.272, -8.312, 8.803], [-3.789, -8.313, 8.803], [-1.278, -3.936, 8.92], [-3.745, -3.934, 8.922], [-1.236, -1.181, 9.008], [-3.79, -1.181, 9.008], [-2.513, -9.638, 10.19], [-5.031, -2.815, 10.225], [-6.307, -5.379, 10.296], [-3.755, -5.379, 10.296], [-5.033, -7.851, 10.72], [-2.513, -1.122, 10.873], [-2.512, -3.664, 12.335], [-2.512, -6.94, 12.406], [-3.775, -9.393, 12.628], [-6.286, -9.39, 12.63], [-5.031, -5.083, 12.848], [-5.032, -1.745, 12.951], [-5.03, -7.636, 14.333], [-2.514, -0.958, 14.467], [-3.776, -3.38, 14.733], [-1.25, -3.38, 14.734], [-2.512, -5.771, 14.979], [-2.512, -9.139, 15.102], [-5.034, -1.62, 16.45], [-5.029, -5.002, 16.555], [-6.286, -7.39, 16.835], [-3.771, -7.393, 16.835], [-5.03, -9.799, 17.093], [-2.514, -3.126, 17.218]]}}], "run_times": ["structure search with the learned potential PET-MAD, 4 runs (177 to 229 atoms): 1,116 to 1,493 s each on 16 vCPUs (AMD EPYC).", "r²SCAN relaxation in our DFT code (211 atoms): 735 s on 16 vCPUs (Intel Xeon).", "r²SCAN single point in our DFT code (211 atoms): 1,406 s on 16 vCPUs (Intel Xeon)."]}